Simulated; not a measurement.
{"formula": "Ta3Nb2In", "space_group": "C2/m", "property": "orbital make-up of the electronic states", "method": {"name": "r²SCAN, with Löwdin's projections of the states", "program": "our DFT code", "known_error": "In our tests on 61 crystals, our DFT code and VASP agreed within 0.05 eV on a centre and 1 point on a share nine times in ten, but another choice of orbitals often changes a share by 10 to 60% of itself, and typically moves a centre by 0.1 eV, or by 0.3 for an early metal's d and 0.7 for a metal's p."}, "notes": ["Our DFT code projects the states on free atoms' orbitals, made orthogonal by Löwdin's method, and our own script averages over energy, so counts and shares are approximate.", "A shell's centre is the mean energy of the middle 80% of its filled states, over all its element's atoms, and its marks are the means around their 10% and 90% points. Its count includes its share of the bonds, so a formally empty shell has one too.", "Energies are from the Fermi level, and states are counted down to −17 eV. A shell may have gaps between its marks, so its centre is a mean and needn't be a level. Weight in a distant band can pull a mark far out, and the centre too.", "Densities of states are of both spins, and are converged to about 5%, except beside narrow peaks and in dips. Those at the Fermi level are averaged over about 0.1 eV, so beside a steep edge they take in its tail.", "The rest of the states lies in shells that aren't named, such as most elements' outer s, or in no orbital, as between the atoms. Most metals' empty p shells aren't projected on, so their neighbours' counts and shares take in part of that weight.", "These states are calculated without spin–orbit coupling, which would split In 5p and Ta 5d."], "structure": {"cell": {"a": 13.679, "b": 4.764, "c": 9.31, "beta": 132.69}, "sites": [["Ta", "4i", 0.0831, 0, 0.214], ["Ta", "4i", 0.2423, 0, 0.1092], ["Ta", "4i", 0.4145, 0, 0.0367], ["Nb", "4i", 0.0904, 0, 0.7136], ["Nb", "4i", 0.2543, 0, 0.6436], ["In", "4i", 0.4109, 0, 0.5396]], "relaxed_in": "r²SCAN", "starting_structure": "a calculated one from the Alexandria database"}, "values": {"filled_shells": {"Ta 5d": {"electrons_per_atom": 3.9, "centre_eV": -1.78, "lower_mark_eV": -3.7, "upper_mark_eV": -0.4}, "Nb 4d": {"electrons_per_atom": 4.3, "centre_eV": -1.73, "lower_mark_eV": -4.0, "upper_mark_eV": -0.4}, "In 5s": {"electrons_per_atom": 1.0, "centre_eV": -6.49, "lower_mark_eV": -8.1, "upper_mark_eV": -2.6}, "In 5p": {"electrons_per_atom": 2.4, "centre_eV": -2.81, "lower_mark_eV": -5.5, "upper_mark_eV": -0.6}}, "states_at_the_fermi_level_per_eV_per_atom": 0.86, "mean_states_per_eV_per_atom_in_ranges_from_the_fermi_level": {"−1.5 to 0 eV": 1.24, "−0.3 to 0 eV": 0.97, "0 to 0.3 eV": 0.93, "0 to 1.5 eV": 0.62}, "shares_at_the_fermi_level_percent": {"Ta 5d": 48, "Nb 4d": 33, "In 5p": 7, "In 5s": 1, "the rest": 10}, "states_at_the_fermi_level_per_eV_per_atom_of_its_element": {"Ta 5d": 0.83, "Nb 4d": 0.86, "In 5s": 0.06, "In 5p": 0.37}}, "ground_state": {"method": "r²SCAN", "program": "our DFT code", "energy_above_hull_meV_per_atom": 62, "magnetic_order": "none"}, "notes_on_the_results": {"notes": ["Within 1.5 eV of the Fermi level the density of states, per eV and atom and averaged over about 0.1 eV, is highest (1.41) at −1.20 eV. It stays above half of that from −2.33 to +0.33 eV, which reaches beyond those 1.5 eV. Within 1.5 eV of the Fermi level it is lowest (0.41) at +0.80 eV."]}, "run_times": {"this_property": ["Our DFT code, r²SCAN single point with density of states (12 atoms, 8×8×8 k-mesh, 15×15×15 k-mesh for the density of states): 2.6 min on 16 vCPUs (Intel Xeon)."]}}